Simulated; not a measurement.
{"formula": "MnC2O4·3H2O", "space_group": "Pcca", "property": "effective masses", "method": {"name": "r²SCAN+U+rVV10 without spin–orbit coupling or phonons, as the bare bands' conductivity masses, averaged over each edge's carriers at 300 K", "program": "The DFT code and BoltzTraP2 26.3.1"}, "notes": ["A carrier's mass is the harmonic mean over directions.", "The distance to the next band is the least at one k-point, among the states within 0.1 eV of the edge.", "The moments are held in their order, which a real crystal may have lost at 300 K. Another order, even of nearly the same energy, can halve or double a heavy mass.", "Values are capped at 50 mₑ. A heavier mass is only rough, and the interpolation's noise can make it far too light.", "These masses can depend strongly on the U, and with the same U two codes differed by a quarter in one of our tests. Real carriers in such a crystal may hop as small polarons, which are left out.", "Coordinates of k are in the reciprocal axes of the conventional cell.", "The remaining notes are on the crystal's structure and ground state.", "In our tests on oxides of divalent Mn or Ni, the gap in r²SCAN with a U was mostly too narrow, by up to 1.8 eV.", "r²SCAN+U+rVV10 can choose the wrong magnetic order, or give one to a crystal that really has none."], "caution": "Some of these results are doubtful; see the notes after them.", "structure": {"cell": {"a": 9.604, "b": 6.476, "c": 10.286}, "sites": [["Mn", "4d", 0.25, 0, 0.1509], ["H", "8f", 0.0282, 0.416, 0.1806], ["H", "8f", 0.1206, 0.318, 0.7893], ["H", "8f", 0.2439, 0.2279, 0.8779], ["C", "8f", 0.0181, 0.1082, 0.4732], ["O", "4c", 0, 0.512, 0.25], ["O", "8f", 0.0688, 0.1876, 0.1031], ["O", "8f", 0.1305, 0.1881, 0.5095], ["O", "8f", 0.1805, 0.1962, 0.8066]], "relaxed_in": "r²SCAN+U+rVV10 (U = 1.7 eV on Mn)", "starting_structure": "a measured one from the Crystallography Open Database"}, "values": {"electron_mass_mₑ": 22, "electron_masses_by_direction_mₑ": {"along b": 18, "along c": 18, "along a": 44}, "electron_density_of_states_mass_mₑ": 13, "effective_density_of_conduction_states_at_300_K_per_cm3": 1.2e+21, "conduction_bottom_at": "zone-boundary point k = (0, 0.5, 0)", "distance_to_the_next_conduction_band_of_its_spin_eV": 0.0, "hole_mass_mₑ": "over 50", "hole_masses_by_direction_mₑ": {"along c": 29, "along a": "over 50", "along b": "over 50"}, "hole_density_of_states_mass_mₑ": 22, "effective_density_of_valence_states_at_300_K_per_cm3": 2.5e+21, "valence_top_at": "zone-boundary point k = (0, 0.5, 0)", "distance_to_the_next_valence_band_of_its_spin_eV": 0.0}, "ground_state": {"method": "r²SCAN+U+rVV10", "program": "dft", "energy_above_hull_meV_per_atom": 43, "magnetic_order": "antiferromagnetic"}, "notes_on_the_results": {"notes": ["Holes, whose edge lies at the zone-boundary point k = (0, 0.5, 0): 28.8 mₑ along c, 140 along a and 190 along b, with a harmonic mean of 64. Their density-of-states mass, with all bands and valleys, is 21.6 mₑ. At the edge's own wavevector, the next band of its spin lies 0.06 eV lower. Among the states within 0.1 eV of the edge, that vertical distance falls to zero.", "The remaining notes are on the crystal's structure and ground state.", "Its volume ends 6% smaller than in the measured structure from which it began. The calculation leaves out thermal and zero-point expansion."], "on_the_method": {"known_error": "We have no test on magnets or on bands as narrow as its electrons' and holes', whose masses depend strongly on the functional and the U, and whose real carriers often hop as small polarons."}}, "run_times": {"this_property": ["r²SCAN+U+rVV10 single point with band energies, 5 runs (64 atoms, 60 k-points, spin-polarised): from 48 s (bands at 1 k-point) to 7.3 min (bands at 320 k-points) on 16 vCPUs (AMD EPYC), summing to 17 min.", "BoltzTraP2, band interpolation and Boltzmann transport (64 atoms, 16 bands, 69 irreducible k-points): 3 s on 4 vCPUs (AMD EPYC).", "Together these used 4.7 vCPU-hours."]}}